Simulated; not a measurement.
{"formula": "LiPrO2", "space_group": "P2_1/c", "property": "electronic permittivity and Born charges", "method": {"name": "HSE06 perturbation theory, with the ions held, on the structure from r²SCAN", "program": "our DFT code", "known_error": "In our tests of HSE06 on 19 crystals without moments, the electronic permittivity was typically 2% from the measured one, and at worst 35% too low, but no tested crystal had 4f in the core."}, "notes": ["The indices and the reflectance, at normal incidence, hold well below the gap and above the vibrations, and the polarisability is by Clausius and Mossotti's relation. A single permittivity is a mean over directions, and the single index and the reflectance follow from the mean electronic permittivity. The principal indices are listed lowest first, and the birefringence is their spread.", "Tensors have x along a and y in the plane of a and b, and a Born tensor is that of the atom at its site's listed position, with a row for each direction of the field. An element's sites are numbered in the structure's order.", "The structure's stability wasn't tested in HSE06.", "The remaining notes are on the crystal's structure and ground state.", "Pr is calculated as trivalent, with its 4f electrons held in the core, so their moment and levels are left out. Its PAW file is pslibrary's, regenerated with an added f projector that was set by agreement with VASP.", "Pr's filled 4f level can really lie above the anions' bands, and narrow the gap greatly.", "The gap in r²SCAN is usually too narrow, unless a real 4f level lies inside it."], "caution": "Some of these results are doubtful; see the notes after them.", "values": {"electronic_permittivity": 3.91, "refractive_index": 1.98, "principal_refractive_indices": [1.964, 1.977, 1.992], "birefringence": 0.028, "reflectance_below_the_gap": 0.108, "electronic_polarisability_Å3_per_formula_unit": 5.98, "electronic_permittivity_tensor": [[3.89, 0, 0.02], [0, 3.97, 0], [0.02, 0, 3.87]], "born_charges_e": [{"site": "Li", "mean": 1.01, "tensor": [[1.05, 0.03, 0.03], [0.07, 0.96, -0.04], [0.03, -0.05, 1.03]]}, {"site": "Pr", "mean": 3.87, "tensor": [[3.83, -0.2, 0.06], [0.05, 4.01, 0.08], [0.08, 0.19, 3.78]]}, {"site": "O1", "mean": -2.42, "tensor": [[-2.63, -0.55, -0.1], [-0.67, -2.37, 0.32], [-0.1, 0.28, -2.26]]}, {"site": "O2", "mean": -2.46, "tensor": [[-2.24, 0, 0.01], [0.01, -2.6, -0.15], [-0.01, -0.2, -2.55]]}]}, "structure": {"cell": {"a": 5.813, "b": 6.146, "c": 5.827, "beta": 102.26}, "sites": [["Li", "4e", 0.1638, 0.1418, 0.1888], ["Pr", "4e", 0.2989, 0.57, 0.1984], ["O", "4e", 0.0733, 0.6305, 0.7961], ["O", "4e", 0.4084, 0.2386, 0.9838]], "relaxed_in": "r²SCAN", "starting_structure": "a calculated one from the Materials Project"}, "ground_state": {"method": "r²SCAN", "program": "our DFT code", "energy_above_hull_meV_per_atom": 0, "magnetic_order_without_4f_moments": "none"}, "notes_on_the_results": {"notes": ["The field's k-mesh was a little too coarse. So HSE06's response is corrected by two thirds of the change that r²SCAN shows from that mesh to a converged one, since HSE06's electronic permittivity changed by about that share in our tests. Uncorrected, the mean electronic permittivity is 3.87.", "The remaining notes are on the crystal's structure and ground state.", "Learned potentials relaxed some other structures of this formula and put them higher, and DFT didn't calculate them, so one may still be lower."]}, "run_times": {"this_property": ["Our DFT code, HSE06 single point (16 atoms, 12 k-points): 17 s on 16 vCPUs (AMD EPYC).", "Our DFT code, HSE06 DFPT permittivity and Born charges with their ground state (16 atoms, 12 k-points): 3.1 min on 16 vCPUs (Intel Xeon).", "Our DFT code, r²SCAN DFPT permittivity and Born charges with their ground state (16 atoms, 12 k-points): 68 s on 4 vCPUs (Intel Xeon).", "Our DFT code, r²SCAN DFPT permittivity and Born charges with their ground state (16 atoms, 48 k-points, 4×4×4 k-mesh for the field's response in a reduced basis, 128-point k-mesh for the sum of the electric susceptibility): 73 s on 16 vCPUs (AMD EPYC).", "Together these used 78 vCPU-minutes."]}}